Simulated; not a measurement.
{"material": "amorphous Ge₃₅As₁₇Se₄₈", "nominal_atomic_percent": {"As": 17.0, "Ge": 35.0, "Se": 48.0}, "how_its_cells_were_made": "A learned potential (a NEP) cooled 6 melts of about 100 atoms (starting temperature 1200 K) at 0.7 K/ps, under 0.3 GPa, and another, PET-MAD, annealed them. VASP, in r²SCAN+rVV10 without spin, then relaxed each glass's atoms and volume at 0 K. The melts were cooled under a load, which was chosen to bring six trial glasses near their measured densities. So fast a quench leaves more disorder than a real glass has, and the composition may really crystallise or unmix.", "cell": "Number 6 of 6. One cell's values scatter about the glass's.", "atoms_in_the_cell": {"As": 18, "Ge": 36, "Se": 49}, "structure": {"method": "A learned potential's quench, last relaxed in r²SCAN+rVV10 by our DFT code.", "cubic_cell_side_angstrom": 14.117, "positions_angstrom": {"As": [[13.49, 10.55, 5.22], [9.93, 8.91, 1.5], [7.51, 10.5, 12.54], [5.08, 12.8, 13.22], [3.37, 7.83, 13.35], [9.84, 9.57, 12.16], [3.8, 4.17, 3.18], [11.88, 11.02, 6.98], [0.79, 5.82, 11.51], [0.02, 3.48, 11.5], [6.71, 10.56, 1.96], [10.32, 10.21, 3.53], [4.96, 11.41, 9.09], [13.47, 0.46, 13.53], [1.1, 9.08, 8.7], [8.29, 5.46, 12.08], [11.42, 10.05, 14.02], [6.51, 8.42, 11.7]], "Ge": [[8.28, 5.93, 1.24], [1.33, 10.48, 6.74], [6.37, 6.57, 8.9], [12.46, 6.78, 7.86], [2.5, 2.83, 11.1], [13.06, 13.14, 7.18], [5.15, 10.91, 6.61], [10.56, 11.56, 10.99], [13.52, 3.32, 6.69], [10.66, 12.34, 0.47], [4.59, 1.4, 10.18], [12.04, 8.67, 4.59], [4.62, 9.28, 10.34], [7.1, 11.74, 10.34], [5.71, 4.01, 6.55], [7.92, 9.61, 3.93], [8.0, 1.12, 5.09], [10.09, 1.74, 1.93], [5.42, 7.12, 2.6], [2.34, 13.24, 4.15], [0.11, 6.22, 13.82], [2.23, 2.97, 4.63], [4.66, 0.56, 7.78], [10.58, 4.92, 3.72], [11.24, 6.78, 1.89], [0.58, 2.72, 13.76], [9.59, 0.56, 7.85], [8.93, 3.94, 9.15], [12.93, 9.91, 8.95], [2.96, 14.01, 12.96], [2.97, 2.26, 6.88], [8.43, 3.07, 12.73], [7.06, 14.11, 0.28], [11.98, 1.99, 5.28], [11.28, 1.49, 11.66], [5.43, 12.42, 3.06]], "Se": [[6.53, 2.43, 13.86], [11.81, 7.99, 9.8], [0.62, 7.17, 7.31], [5.12, 13.06, 5.46], [1.36, 8.08, 0.54], [3.76, 6.36, 4.11], [9.16, 11.88, 9.08], [5.64, 3.14, 4.36], [2.01, 1.25, 2.99], [0.51, 4.62, 5.09], [8.61, 3.9, 2.61], [4.62, 9.29, 2.26], [12.24, 4.47, 8.38], [7.15, 5.89, 6.78], [7.86, 8.22, 9.7], [1.31, 12.74, 7.58], [11.99, 0.53, 8.62], [12.26, 13.92, 1.4], [3.28, 12.2, 2.07], [8.84, 1.86, 10.66], [3.1, 5.69, 12.2], [9.85, 2.63, 6.13], [12.11, 2.92, 3.03], [5.81, 5.68, 0.8], [6.25, 13.86, 11.33], [4.17, 7.43, 8.89], [11.9, 6.57, 13.68], [10.85, 7.47, 6.26], [3.3, 9.77, 5.6], [13.28, 7.43, 3.01], [7.21, 9.76, 6.24], [2.73, 9.55, 11.75], [6.6, 4.65, 10.4], [6.14, 0.48, 2.47], [12.79, 13.92, 4.92], [12.9, 11.53, 10.71], [0.55, 4.44, 1.25], [8.98, 12.62, 2.01], [10.64, 2.86, 13.77], [0.9, 2.05, 8.06], [10.28, 5.23, 10.82], [9.97, 13.41, 12.45], [7.68, 7.18, 3.56], [1.06, 12.97, 13.93], [3.01, 2.24, 13.62], [6.7, 2.03, 7.53], [2.37, 0.24, 10.65], [3.66, 4.47, 7.56], [9.11, 13.25, 5.92]]}}, "density": {"method": "The volume that VASP's r²SCAN+rVV10 gave after the learned potential's quench.", "known_error": "It was about 4% under the measured density in 32 chalcogenide glasses and films.", "g_per_cm3": 4.62}, "thermal_conductivity": {"method": "Calculated by the harmonic theory of Allen and Feldman, in r²SCAN+rVV10 without spin, by our plane-wave PAW DFT code. That relaxed the cell's atoms again at its volume, to 0.003 eV/Å, and found its force constants by perturbation theory, at 300 eV and Γ. They were interpolated to 4×4×4 wavevectors, with the long-ranged forces of the Born charges. A mode's diffusivity sums its couplings to the others by the heat flux, and we gave that sum's delta function a Gaussian's standard deviation of 0.41 meV, which is four spacings of the lower half of the modes. The modes have Bose–Einstein statistics, and the structure is frozen at every temperature. Anharmonicity, the long free paths of sound waves, any electrons' heat and a film's interfaces are left out.", "known_error": "It usually reads low, and it failed its check on changes. For about 35 chalcogenide glasses and films at room temperature, it gave a median of about 0.75 of the measured value, and 0.6 to 1.15 for eight in ten. Most bulk selenides read about 0.7, as did Ge₂Sb₂Te₅, the best-measured film, while one laboratory's films and two Te-rich glasses mostly read high. It followed the changes among bulk Ge–Ga–Se glasses, but among like tellurides it did worse than assuming none. Other temperatures are unchecked, and many such glasses soften or crystallise below 600 K.", "at_300_k_w_per_m_k": 0.173, "along_x_y_and_z_at_300_k_w_per_m_k": [0.168, 0.193, 0.158], "by_temperature_w_per_m_k": {"100 K": 0.154, "150 K": 0.165, "200 K": 0.169, "250 K": 0.172, "300 K": 0.173, "400 K": 0.175, "500 K": 0.175, "600 K": 0.176}}, "dielectric_response": {"method": "Perturbation theory in r²SCAN+rVV10 by our DFT code, on one shifted k-point, with the ions' part from the harmonic modes at Γ. One soft mode can dominate that part in a cell.", "known_error": "These weren't checked against measurements, and defect levels in a quenched cell's gap can inflate them. In 99 chalcogenide cells the electronic constant was a median 6% above that of a method in VASP, and the static one 9%. In this cell, the program warned that the k-points may be too few for this response.", "electronic_dielectric_constant": 10.5, "static_dielectric_constant": 15.8, "mean_born_charges_e": {"As": 0.09, "Ge": 2.13, "Se": -1.6}}, "run_times": ["r²SCAN+rVV10 relaxation, perturbation theory with a field and Allen–Feldman sums in our DFT code (103 atoms): 1,250 s on 16 vCPUs (AMD EPYC)."]}